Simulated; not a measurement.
{"formula": "Ba2CuTeO6", "space_group": "P-1", "property": "the optical frequencies, with the atoms that move in each", "method": {"name": "lattice dynamics at Γ, starting from the crystal as relaxed in r²SCAN+rVV10", "program": "our DFT code", "run_in": "r²SCAN+rVV10", "as_run": ["Our DFT code calculated the vibrations at Γ from displacements in r²SCAN+rVV10, for the relaxed crystal, in its magnetic order."], "in_general": "The harmonic frequencies at the zone centre of the primitive cell are calculated in the ground state's own method and magnetic order, for a metal or an insulator. They leave out the longitudinal shift, anharmonicity and the rest of the zone, so they can't show that a crystal is stable. Against 15 or more crystals' measurements, r²SCAN's and HSE06's highest frequency was typically 2 or 3% off, more if soft. Our DFT code gives the force constants, or VASP the forces on displaced atoms, from which our own scripts take them. The scripts impose the crystal's symmetry and the acoustic sum rule, and find the modes."}, "notes": ["Our DFT code calculated the vibrations at Γ from displacements in r²SCAN+rVV10, for the relaxed crystal, in its magnetic order."], "values": {"lowest_optical_vibration_at_Γ_in_cm⁻¹": 53, "highest_vibration_at_Γ_without_the_longitudinal_shift_in_cm⁻¹": 707}, "structure": {"cell": {"a": 5.7, "b": 5.839, "c": 10.085, "alpha": 74.31, "beta": 88.96, "gamma": 60.97}, "sites": [["Ba", "2i", 0.1272, 0.7388, 0.377], ["Ba", "2i", 0.293, 0.4329, 0.8515], ["Cu", "2i", 0.3957, 0.1857, 0.2154], ["Te", "1a", 0, 0, 0], ["Te", "1f", 0.5, 0, 0.5], ["O", "2i", 0.1617, 0.6327, 0.1223], ["O", "2i", 0.1633, 0.2049, 0.3755], ["O", "2i", 0.1651, 0.0915, 0.1286], ["O", "2i", 0.3232, 0.8928, 0.9068], ["O", "2i", 0.3718, 0.2742, 0.5954], ["O", "2i", 0.3798, 0.7928, 0.6404]], "relaxed_in": "r²SCAN+rVV10", "starting_structure": "a calculated one from the Open Quantum Materials Database"}, "notes_on_the_results": {"notes": ["Optical vibrations at Γ in cm⁻¹, each with the element that has the largest share of its kinetic energy: 53 (55% O), 61 (53% Ba), 70 (54% Ba), 79 (47% Ba), 83 (66% Ba), 93 (79% Ba), 95 (90% Ba), 104 (73% Ba), 107 (60% Ba), 113 (52% Ba), 119 (82% Ba), 121 (45% Ba), 124 (94% Ba), 134 (56% Ba), 138 (50% O), 144 (37% Ba), 147 (41% Ba), 151 (58% O), 153 (50% Cu), 162 (63% Cu), 181 (91% O), 195 (56% Te), 201 (71% O), 210 (51% O), 229 (90% O), 244 (65% Cu), 249 (88% O), 254 (83% O), 261 (64% Cu), 268 (50% Cu), 280 (86% O), 318 (95% O), 333 (62% O), 346 (74% O), 349 (77% O), 354 (50% O), 359 (99% O), 371 (100% O), 388 (72% O), 390 (99% O), 391 (76% O), 394 (100% O), 404 (99% O), 448 (86% O), 478 (95% O), 564 (98% O), 573 (100% O), 586 (100% O), 591 (86% O), 599 (100% O), 616 (87% O), 622 (93% O), 630 (88% O), 651 (91% O), 675 (100% O), 706 (88% O), 707 (99% O). In a polar crystal these are the transverse frequencies.", "Each element's frequency in cm⁻¹, if one of its atoms moved in every primitive cell, all in step, with the other atoms held, as a root mean square over sites and directions: Ba 107, Cu 223, Te 306 and O 431. The root mean square of all the frequencies at Γ, with the three acoustic ones as zero, is 358 cm⁻¹."]}, "run_times": {"this_calculation": ["Our DFT code, r²SCAN+rVV10 finite-difference Γ-point phonons with their ground state (40 atoms, 48 k-points, spin-polarised): 6.3 h on 16 vCPUs (AMD EPYC)."]}}